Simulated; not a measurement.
{"formula": "HfTa2Fe9", "space_group": "R-3m", "property": "magnetic ground state among collinear orders", "method": {"name": "r²SCAN", "program": "dft", "known_error": "On metals of V to Ni other than oxides and halides in our tests, it told rightly whether a magnet has a net moment or is an antiferromagnet in 82 of 96, made strong magnets' net moments 14% too large on average, and gave moments to 13 of 22 that have no magnetic order. Its competing phases and elements may have used any of our builds. Put on one zero, their energies agreed within 0.13 meV per atom in nine of ten, but about one magnetic run in fifty ended in another state."}, "notes": ["The moments are spins alone, and a site's is that within a sphere whose radius is about 0.4 of its atom's shortest bond.", "A label such as Fe1 counts that element's sites, in the structure's order.", "The values with spin–orbit coupling rest on a further run, with no atom moved and the spins started along c. All the others leave it out.", "Moments that are too large can reverse the polarisation's sign, as they do in iron.", "r²SCAN puts the magnetic metals Cr, Fe and Co too low in energy beside many of their compounds, so one that has been made can seem unstable, most of all where that element is among its competing phases.", "In our tests r²SCAN made most magnetic metals' net moments too large, a few by over half. A weak moment can be several times too large, and even a large one may not be real."], "caution": "Some of these results are doubtful; see the notes after them.", "values": {"magnetic_order": "ferrimagnetic", "kind_of_order_is_decided_in_this_method": true, "net_moment_μB_per_formula_unit": 18.41, "magnetisation_T": 1.34, "site_moments_μB": {"Hf": -0.4, "Ta": -0.58, "Fe1": 2.27, "Fe2": 2.59, "Fe3": 2.41}, "spin_polarisation_at_fermi_level_percent": -9, "with_spin_orbit": {"sizes_of_spin_moments_μB": {"Hf": 0.4, "Ta": 0.57, "Fe": {"from": 2.27, "to": 2.59}}, "net_spin_moment_μB_per_formula_unit": 18.43}, "without_it_on_the_same_k_points": {"sizes_of_spin_moments_μB": {"Hf": 0.4, "Ta": 0.58, "Fe": {"from": 2.28, "to": 2.6}}, "net_spin_moment_μB_per_formula_unit": 18.41}, "list_of_orders": [{"order": "parallel spins on Fe1, Fe2 and Fe3 with Ta opposed", "energy_meV_per_magnetic_atom": 0}, {"order": "spins opposed in none of the Fe1–Fe3 pairs at 2.38 Å, none of the Fe2–Fe3 pairs at 2.44 Å and all at 2.46 Å", "energy_meV_per_magnetic_atom": 122}, {"order": "spins opposed in none of the Fe1–Fe3 pairs at 2.38 Å, all of the Fe2–Fe3 pairs at 2.44 Å and none at 2.46 Å", "energy_meV_per_magnetic_atom": 142}, {"order": "spins opposed in all of the Fe1–Fe3 pairs at 2.38 Å, all of the Fe2–Fe3 pairs at 2.44 Å and none at 2.46 Å", "energy_meV_per_magnetic_atom": 263}]}, "structure": {"cell": {"a": 4.864, "c": 23.532}, "sites": [["Hf", "3a", 0, 0, 0], ["Ta", "6c", 0, 0, 0.1431], ["Fe", "3b", 0, 0, 0.5], ["Fe", "6c", 0, 0, 0.3331], ["Fe", "18h", 0.1654, 0.8346, 0.2483]], "relaxed_in": "r²SCAN", "starting_structure": "a calculated one from the Alexandria database"}, "ground_state": {"method": "r²SCAN", "program": "dft", "energy_above_hull_meV_per_atom": 37}, "notes_on_the_results": {"notes": ["By their coarse meshes of k-points, the list's energies can be several meV off.", "The polarisation is averaged over about 0.1 eV, and is negative since it favours the minority spin.", "This is the lowest state found from 20 collinear starts. The list's distances and energies, per Fe, are from rougher runs with fewer k-points, on the structure relaxed from parallel spins. With the two compared states relaxed and with the full k-points, the best other state whose large spins aren't parallel lies 115 meV per Fe higher. The list leaves out further states, from +144 up."]}}